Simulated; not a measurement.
{"film": "amorphous In–Ga oxide (In:Ga = 2:1)", "defect": "an oxygen vacancy", "method": "Plane-wave PAW DFT in VASP 6.6.1, with the potentials In_d, Ga_d_GW, Zn, O and H, at 450 eV, in a periodic amorphous cell of about 72 metal atoms, made self-consistent at the one k-point (¼, ¼, ¼). Each run begins with a rough one in PBEsol, which in a charged cell gives a BRMIX warning, as it starts from neutral atoms. Every run is a single point at a structure that r²SCAN relaxed in our DFT code, in a cell that a learned potential had quenched. A defect's structure is a minimum from a search about one site. It needn't be the lowest there, nor its charge the stable one. The cell has one defect for about 100 O, and a uniform background cancels any charge. Its O are matched to the perfect film's by the least movement, which also names any vacant site, and a distance from the defect is from the nearest of that site and its H. r²SCAN and LAK are meta-GGAs, and HSE06 is a screened hybrid. A shift is a core electron's binding energy, as XPS sees it, less its element's mean in the perfect cell. An initial-state shift has no hole, and is that of the depth of r²SCAN's 1s level, for the metals too. A shift with the hole comes from the cost in total energy of taking an electron from one atom's O 1s, In 3d, Ga 2p or Zn 2p shell and out of the cell, while the valence electrons relax, without spin, and the atoms and the other core electrons are held. That cost less the 1s level's depth is set against its mean over eight O, or two atoms of that metal, drawn at random from the perfect cell, and the difference is added to the initial-state shift. A defect's cell is aligned with the perfect one on the levels of the half of the atoms that lie furthest from the defect. The atoms described are any hydroxyl's O, the nearest metal to any H on metal and, where electrons are trapped, the nearby metal or pair of metals whose spheres gain most s electrons in r²SCAN. Beside an H, those must also match the metals that hold the electrons in our DFT code. If that leaves no O or no metal, the most changed one is added, which is that within 4 Å whose 1s level the defect moves most, up or down. In, Ga and Zn count as bonded to O within 2.65, 2.35 and 2.5 Å, and to H within 2.45, 2.2 and 2.25, and H to O within 1.3.", "film's_making": "The film is modelled by 8 cubic, periodic and stoichiometric cells of 180 atoms, with no surface and no hydrogen of their own. A learned potential cooled each from a melt, at 10 K/ps from 1,900 to 700 K, at no pressure. r²SCAN relaxed the cells to zero pressure, though a cube keeps a shear stress of about 1 GPa, and aged them: it put a vacancy (neutral, and +2) or a proton at each O, or a hydride beside each metal atom, relaxed, undid that and relaxed again, and kept any form that was over 0.04 eV lower with no O–O or metal–metal bond. A wider search can still find lower ones. A sputtered or ALD film isn't made so, and its structure may differ.", "known_errors": "An initial-state shift can have the wrong sign beside a defect: in our first 450 or so defects, r²SCAN's hole added 0.4 to 1.0 eV at a hydroxyl, and took 0.3 to 1.0 eV from a metal with trapped electrons, 0.2 ± 0.1 from a hydride's metal and 0.1 ± 0.2 from an O beside a vacancy. Beside a charged defect that was alone, with no free carriers, the shifts would be roughly 0.2 eV higher for each positive charge and lower for each negative one, which can be 100% of them, and that isn't added. The few drawn atoms leave the zero of the shifts with a hole unsure by about 0.04 eV, or 8% of a shift of 0.5 eV. In five defects' cells, a cutoff of 600 eV or four k-points moved r²SCAN's shifts by at most 0.01 eV, or 2% of their mean size. Between gases, such shifts were within about 5% of those of PySCF with all electrons, though each metal had only two or three gases. No larger cell was tried, and no second code has repeated a film.", "lab_check": "Against hydroxyls' measured O 1s shifts in eight crystalline hydroxides and oxyhydroxides, r²SCAN's were 14% (0.16 eV) off on average, mostly too small, which passes our bar of 25%. LAK's and HSE06's were 12% off. In amorphous InGaZnO₄, ZnGa₂O₄ and ZnAl₂O₄, seven separations of O 1s from a metal's line, less the same in that metal's own oxide, were 92% (0.23 eV) off in r²SCAN, which misses that bar, though the sources themselves scatter by 0.1 to 0.3 eV. The shifts of metal–metal bonds in GaSe and InSe had the right sign and were 33% too small, but are too few for a test. No shift at a vacancy or a hydride was checked.", "series": "XPS shifts: oxygen vacancies in amorphous In–Ga oxide (In:Ga = 2:1)", "cell": {"name": "cell 8, site 99", "atoms_with_no_defect": "In48 Ga24 O108", "side_Å": 13.11, "film's_density_g/cm³": 6.44}, "charge": "+2", "metals_about_the_vacant_site_in_the_perfect_film": "In2Ga2", "atoms_within_4_Å_of_the_defect_or_described_below,_by_their_numbers_in_this_cell,_xyz_in_Å": "the vacant site: 0.00 0.00 0.00; O 94: 1.42 0.71 0.11; In 27: -1.00 -1.23 -0.87; O 86: -1.82 0.40 0.14; Ga 62: 1.55 -0.87 1.09; In 16: -0.61 1.89 0.89; O 120: 0.19 -0.16 -2.31; O 173: 0.10 -1.96 1.40; Ga 60: 1.24 1.46 -1.77; O 127: -0.17 2.52 -1.01; O 111: 0.38 -2.89 -1.24; O 78: 1.56 -0.28 2.91; O 140: 2.98 -1.55 0.22; Ga 48: 2.50 2.17 0.70; O 176: 1.18 2.67 1.88; O 174: -1.02 1.41 3.03; O 119: -2.27 -2.77 -0.04; O 122: -2.69 -1.23 -2.18; In 2: -3.32 0.65 -1.47; O 131: 2.68 0.50 -2.60; Ga 68: 1.44 -1.19 -3.35", "about_this_form": ["The film doesn't go back once this defect is undone, so its changes include a lasting rearrangement."], "atoms": [{"line": "O 1s of atom 122", "is": "the most changed O within 4 Å", "neighbours_(and_how_many_O_each_metal_has)": "Ga at 2.07 Å (6 O), In at 2.11 Å (6 O), In at 2.14 Å (6 O), In at 2.42 Å (7 O)", "from_the_defect_Å": 3.67, "in_the_perfect_film": "In at 2.00 Å (5 O), In at 2.04 Å (6 O), In at 2.19 Å (6 O)", "moved_from_there_Å": 1.45, "initial-state_shift_in_r²SCAN_eV": -0.85, "of_which_the_change_from_the_perfect_film_eV": -0.62, "shift_with_the_hole_eV": {"r²SCAN": -0.99, "LAK": -1.02, "HSE06": -1.03}}, {"line": "In 3d of atom 2", "is": "the most changed metal within 4 Å", "neighbours": "O at 2.11, 2.12, 2.17, 2.19, 2.21 and 2.25 Å; nearest metal In at 3.05 Å", "from_the_defect_Å": 3.69, "in_the_perfect_film": "O at 2.00, 2.10, 2.14, 2.15 and 2.18 Å; nearest metal In at 3.15 Å", "moved_from_there_Å": 0.43, "initial-state_shift_in_r²SCAN_eV": -0.7, "of_which_the_change_from_the_perfect_film_eV": -0.53, "shift_with_the_hole_eV": {"r²SCAN": -0.62, "LAK": -0.65, "HSE06": -0.69}}], "other_atoms_within_4_Å": {"columns": "the atom (and its neighbours), its distance from the defect in Å, its initial-state shift in r²SCAN, and the change in that from the perfect film, in eV", "rows": ["O 94 (InGa3, was InGa2) 1.59 0.51 0.35", "In 27 (6 O) 1.81 -0.18 -0.08", "O 86 (In3, was In3Ga) 1.87 -0.44 -0.38", "Ga 62 (4 O) 2.08 0.28 0.32", "In 16 (6 O) 2.17 -0.22 0.18", "O 120 (In2Ga2) 2.32 0.30 -0.10", "O 173 (In3Ga, was In2Ga) 2.41 0.16 0.36", "Ga 60 (6 O, was 5 O) 2.60 -0.10 -0.20", "O 127 (In2Ga) 2.72 -0.67 -0.56", "O 111 (In3Ga) 3.16 0.04 -0.14", "O 78 (In2Ga2) 3.32 0.95 0.17", "O 140 (In2Ga) 3.37 0.14 0.33", "Ga 48 (4 O) 3.39 0.38 0.28", "O 176 (InGa2) 3.47 0.08 0.01", "O 174 (In2Ga2) 3.50 0.47 0.26", "O 119 (In3Ga) 3.58 -0.33 -0.48", "O 131 (InGa3, was InGa2) 3.77 0.08 0.46", "Ga 68 (5 O) 3.84 -0.06 0.01"]}, "initial-state_shifts_in_r²SCAN_of_the_cell's_107_O": {"mean_change_from_the_perfect_film_of_the_13_within_4_Å_eV": -0.03, "greatest_eV": {"here": 1.01, "at_the_same_sites_in_the_perfect_film": 0.8}, "number_over_+0.8_eV": {"here": 4, "at_the_same_sites_in_the_perfect_film": 1}}, "rough_addition_to_the_shifts_beside_the_defect_if_it_were_alone,_with_no_background_or_free_carriers,_as_a_point_charge_in_the_film's_calculated_static_permittivity_eV": 0.34, "mean_seconds_for_one_hole_on_16_vCPUs,_with_the_last_two_starting_from_r²SCAN's_orbitals": {"the start in PBEsol": 235, "r²SCAN": 368, "LAK": 542, "HSE06": 2387}, "run_times": ["r²SCAN ground state, with core levels and field gradients, in VASP, 2 runs (179 to 180 atoms): 632 to 670 s each on 16 vCPUs (Intel Xeon).", "single points with a core hole in r²SCAN, then LAK, then HSE06, in VASP, 2 runs (179 atoms): 2,921 to 4,146 s each on 16 vCPUs (AMD EPYC).", "LAK ground state, with core levels and field gradients, in VASP (179 atoms): 1,567 s on 16 vCPUs (Intel Xeon).", "HSE06 ground state, with core levels and field gradients, in VASP (179 atoms): 2,660 s on 16 vCPUs (AMD EPYC)."]}